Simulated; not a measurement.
{"formula": "Ca2Pd3PtSi4", "space_group": "P-4m2", "property": "Bader charges", "method": {"name": "r²SCAN, with Bader's analysis of the density", "program": "our DFT code", "known_error": "In our tests on over 100 crystals, our DFT code's and VASP's mean charges of an element differed by 0.01 e in the median, and by about 0.3 e at most, in perchlorates, where our DFT code's match a calculation with all the electrons."}, "notes": ["Sites are numbered by element in the order of the structure's list, and are given only where an element's atoms differ by 0.05 e or more.", "A Bader charge is not an oxidation state: in a salt it's usually smaller, and in an alloy it also counts how the atoms share the space.", "Our own script averages the atoms' charges, and gives any maximum of the density on a bond between two like atoms of a non-metal or metalloid to those atoms.", "Electrons between the atoms, as in an electride, count as an atom's unless the density has a maximum there.", "The values leave out spin–orbit coupling."], "structure": {"cell": {"a": 4.155, "c": 10.085}, "sites": [["Ca", "2g", 0, 0.5, 0.2537], ["Pd", "1a", 0, 0, 0], ["Pd", "2g", 0, 0.5, 0.6291], ["Pt", "1b", 0.5, 0.5, 0], ["Si", "1c", 0.5, 0.5, 0.5], ["Si", "1d", 0, 0, 0.5], ["Si", "2g", 0, 0.5, 0.8713]], "relaxed_in": "r²SCAN", "starting_structure": "a calculated one from the Alexandria database"}, "values": {"mean_charges_e": {"Ca": 1.42, "Pd": -1.07, "Pt": -1.43, "Si": 0.45}, "charges_of_unlike_sites_e": {"Pd1": -0.71, "Pd2": -1.25, "Si1": 0.36, "Si2": 0.37, "Si3": 0.53}, "mean_basin_volumes_Å3": {"Ca": 13.1, "Pd": 21.3, "Pt": 23.8, "Si": 15.1}}, "ground_state": {"method": "r²SCAN", "program": "our DFT code", "energy_above_hull_meV_per_atom": 53, "magnetic_order": "none"}, "run_times": {"this_property": ["Our DFT code, r²SCAN single point with Bader charges (10 atoms, 486 k-points): 37 s on 4 vCPUs (AMD EPYC)."]}}